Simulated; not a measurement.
{"formula": "BaZr(BO3)2", "space_group": "R-3", "property": "point defect", "of": {"defect": "B vacancy"}, "method": {"name": "HSE06 supercell at one k-point, with the atoms held where r²SCAN left them after a search in PBEsol, and corrected for its size", "program": "VASP 6.6.1, with our DFT code for the band gap and the permittivities, and pydefect 0.10.1 for the correction"}, "notes": ["Charges from +3 to −3 were calculated, in a supercell of 60 atoms whose images lie 9.7 Å apart. There, at one mean-value k-point, away from Γ, VASP relaxed 37 defect structures with PBEsol, and then, with r²SCAN, the best at each charge that the defect held. A relaxation stops, often at its first step in the second functional, once it is predicted to gain under 4 meV more in the first or 8 meV in the second, and that gain is counted. One that runs out of steps may have up to 50 meV left. The size correction (after Kumagai and Oba) uses a static permittivity of 13.1 to 14.2 by axis.", "VASP then ran HSE06 on six of the defect's structures and on the perfect cell, with the atoms held. Those are the states that were stable in r²SCAN or might become so, and the hybrid hasn't tested any other charge. The valence-band top is the perfect cell's highest level, moved by r²SCAN's step from its k-point to the true top, and the gap of 6.1 eV is HSE06's by our DFT code.", "Only the nearest neighbours are listed, so longer bonds may be left out.", "The remaining notes are on the crystal's structure and ground state.", "The gap in r²SCAN is typically 20 to 30% too narrow, by our tests."], "caution": "Some of these results are doubtful; see the notes after them.", "values": {"host_band_gap_eV": 6.05, "stable_charges": [2, 1, -1, -3], "further_charges_may_be_stable": true, "transition_levels": [{"charges": "+2/+1", "above_valence_band_eV": 1.07, "below_conduction_band_eV": 4.98}, {"charges": "+1/-1", "above_valence_band_eV": 2.19, "below_conduction_band_eV": 3.86}, {"charges": "-1/-3", "above_valence_band_eV": 2.63, "below_conduction_band_eV": 3.43}]}, "structure": {"cell": {"a": 5.182, "c": 16.957}, "sites": [["Ba", "3a", 0, 0, 0], ["Zr", "3b", 0, 0, 0.5], ["B", "6c", 0, 0, 0.2384], ["O", "18f", 0.0345, 0.4619, 0.9066]], "relaxed_in": "r²SCAN", "starting_structure": "a calculated one from the Alexandria database"}, "ground_state": {"method": "r²SCAN", "program": "our DFT code", "energy_above_hull_meV_per_atom": 0, "magnetic_order": "none"}, "notes_on_the_results": {"notes": ["As the Fermi level rises through the gap, the defect's charge goes from +2 to +1, then −1, then −3. (+2/+1) lies 1.07 eV above the valence-band top and 4.98 eV below the conduction-band bottom. (+1/−1) lies 2.19 eV above the valence-band top and 3.86 eV below the conduction-band bottom. It takes more than one electron at once, but there the charge 0 lies 0.01 eV higher, so near that a negative U isn't shown. (−1/−3) lies 2.63 eV above the valence-band top and 3.43 eV below the conduction-band bottom. It takes more than one electron at once (negative U), and there the charge −2 lies 0.28 eV higher.", "Counting from the valence-band top, the study from r²SCAN's energies, in the same gap, has (+2/+1) at 1.03 eV; (+1/0) at 2.06 eV; (0/−1) at 2.13 eV; (−1/−3) at 2.58 eV.", "At a charge of −3, its 3 nearest O (at first 1.37 Å away) move about 0.4 Å outwards. At a charge of −1, its 3 nearest O (at first 1.37 Å away) move by up to 0.5 Å outwards and 0.3 Å inwards, and two O have formed a bond of 1.44 Å. At a charge of +1, one O atom nearby moves 1.3 Å, into the empty site, and then has 2 O at 1.45 Å. At a charge of +2, with one unpaired electron and 97% of the atoms' spin on three O, one O atom nearby moves 1.5 Å, into the empty site, and then has 2 O at 1.35 Å.", "At a charge of 0, HSE06 leaves a force of 1.2 eV/Å, net of any in the perfect cell, on an atom of a localised state that misses being stable by 0.01 eV, so that state might gain up to some tenths of an eV by relaxing.", "At a charge of +2 at least one starting structure didn't settle, or rearranged the whole cell, and is left out. At a charge of −1 or above, the vacancy's holes can bond the anions around it in many ways. So further starting structures brought those anions together, or moved one towards the empty site. The most promising new structures, if any, were also relaxed in r²SCAN, and count where it finds them clearly lower. A still lower one isn't ruled out.", "HSE06 often makes so wide a gap too narrow, by a few tenths of an eV or, in the widest, by over 2 eV, so levels may lie further from one edge or both than is given, and one just inside the true gap may be missed.", "Another form of this crystal is 1 meV per atom lower, so this one may be unstable to a distortion that this supercell can't hold."], "on_the_method": {"known_error": "This sort of defect wasn't checked systematically, but donors' levels deeper than 0.1 eV were 0.3 eV from measured ones on average, and anion vacancies' 0.5 eV."}}, "run_times": {"this_property": ["Our DFT code, r²SCAN single point (10 atoms, 81 k-points): 5 s on 4 vCPUs (Intel Xeon).", "Our DFT code, HSE06 single point with band energies (10 atoms, 50 k-points, bands at 1 k-point): 13 s on 16 vCPUs (Intel Xeon).", "Our DFT code, r²SCAN single point with band energies (10 atoms, 196 k-points, bands at 4 k-points): 8 s on 4 vCPUs (Intel Xeon).", "Our DFT code, r²SCAN DFPT Γ-point phonons, permittivity and Born charges with their ground state (10 atoms, 81 k-points, further k-points of its own for the field's response): 11 s on 16 vCPUs (AMD EPYC).", "pydefect, finite-size charge corrections, 45 runs: 2 to 5 s each on 4 vCPUs, summing to 2.1 min.", "Its runs, timed or not, include those on the perfect crystal, and the semilocal search for the defect's structures."]}}